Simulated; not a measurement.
{"property": "core-level binding energies and their shifts (XPS)", "surface": "hydroxylated monoclinic HfO₂(-111), with 2.3 terminal OH and 2.3 bridging OH per nm²", "species": "Hf(NMe2)4 (tetrakis(dimethylamido)hafnium), adsorbed whole. Its Hf is bonded to 2 O of the surface; 2 of its N are each bonded to 1 Hf of the surface. It accepts 1 hydrogen bond.", "structure_from": "r²SCAN+rVV10 in our DFT code relaxed it, after a search with a learned potential. It's the lowest structure found in which the adsorbate stays whole, but the search also met a lower product of a reaction. In that functional it lies at -3.12 eV from the clean slab and the free adsorbate.", "series": ["Core levels after adsorption of compounds of Hf on hydroxylated monoclinic HfO₂(-111), with 2.3 terminal OH and 2.3 bridging OH per nm², changing the ligands", "Core levels after adsorption of the compounds M(NMe2)4 on hydroxylated monoclinic HfO₂(-111), with 2.3 terminal OH and 2.3 bridging OH per nm², changing the central atom M", "Core levels after adsorption of Hf(NMe2)4 on hydroxylated crystalline oxides, changing the oxide", "Core levels after adsorption of Hf(NMe2)4 on hydroxylated HfO₂, changing its form and face", "Core levels after adsorption of Hf(NMe2)4 on the metals, nitrides and oxides that meet in selective deposition, changing the surface", "Core levels after adsorption of Hf(NMe2)4 on monoclinic HfO₂(-111), changing how the surface is ended"], "slab": "The slab was cut from the bulk crystal, with 3 trilayers, of which the lowest is held. Water was split on it, at places that were sought with the learned potential PET-MAD and ranked in r²SCAN+rVV10. Its back has the same ending, which is held too. Here its cell has 36 H, 78 O, 37 Hf, 8 C and 4 N in all, on 1.31 nm², which makes 0.76 of the added species per nm². A terminal OH can lean over to bridge two Hf at almost no change of energy, so an adsorbate can move it. On the like face of ZrO₂ every OH is bridging.", "definition": "A binding energy is the energy that takes one electron out of that atom's core shell, with the other electrons relaxed and the nuclei held, as in the main line of an X-ray photoelectron spectrum (XPS). It counts from the clean face's vacuum level, with the substrate's own lines held where they are on the clean face, as spectra are aligned in practice. A measured spectrum counts from the sample's Fermi level, and so lies several eV lower, so it's the distances between the lines here, the substrate's included, that compare with one. A shift is this line less the other, so that a positive one is a higher binding energy. Its initial-state part is the change in the depth of the shell's Kohn–Sham level without a hole, and its final-state part is the rest, which is negative where the hole is better screened. Satellites, multiplets and vibrations are left out.", "method": "Plane-wave PAW DFT in VASP 6.6.1, in r²SCAN, HSE06 and PBEsol, all on that one structure, with a cutoff of 450 eV, real-space projectors, Gaussian smearing of 0.05 eV, the Γ point, and the Coulomb kernel cut off across the vacuum. The PAW files are H, O, Hf_sv_GW, C and N_GW. Each energy is the difference of two self-consistent total energies, with and without the hole (ΔSCF). The hole is spherical and has no spin, and the rest of the core is frozen. The runs have no spin. The electron leaves the slab. Our own classical correction turns the thin slab, with a hole in every cell, into a thick solid with one hole. It treats the hole as a charge in a layered dielectric (after Komsa and Pasquarello, Phys. Rev. Lett. 110, 095505, 2013), whose permittivity is the slab's own answer to a field in r²SCAN. With a hole the bands' fillings are held, with few or no empty bands, so VASP's warnings of too few bands and of their order are expected. The energy is minimised until a step gains under 3 meV, or for at most 16 steps (twice, if those still gain over 30), in PBEsol from the ground state's orbitals, and then in each other functional from the last one's. That aims at the state which grows out of the ground state, though where the hole pulls an empty level down, electrons can drift into it. Charges are Bader's, from critic2, and count the hole's own. They're only a rough guide to a shift, since a hole makes its atom's basin swell, and the border between two atoms of one element moves easily. So a species' gain of Bader electrons overstates what the hole draws from the slab, most of all where its atom is bonded to the surface. A bond here is a distance within about 0.4 Å of the sum of two covalent radii.", "scale": "The calculation gives only differences, so each functional is made to match one measured line of each element, which no shift depends on: Hf 4f7/2 at 14.2 eV from the Fermi level in hafnium (as given by the X-Ray Data Booklet), with HSE06 made to match r²SCAN on HfCl4 gas instead; N 1s at 405.52 eV in NH3 gas (as given by Jana and Herbert, 2023); C 1s at 290.84 eV in CH4 gas (as given by Wang and Chong, 2025); O 1s at 539.9 eV in H2O gas (as given by Ozaki et al., 2016). ", "known_errors": "Our lab check was on OH, water and small molecules on oxides, half of them on TiO₂. r²SCAN missed 14 measured shifts between two lines of one element in one sample by 0.30 eV on average, or 11% of their mean size (HSE06 by 0.31 eV and PBEsol by 0.29 eV), and by 1.1 at most, and had the right sign in 14 of the 14 of 0.2 eV or more. It missed 4 distances between lines of unlike elements by 0.34 eV on average, or 0.16% (HSE06 by 0.26 eV and PBEsol by 0.53 eV), and by 0.5 at most. That met our own marks. It had no case like this one, with such a species on this sort of substrate, so these values' errors may be larger. A transition metal's own line in a compound is less sure: r²SCAN missed 6 measured shifts of Ti, Cr, Fe and Co between gases by 0.45 eV on average, or 18% (HSE06 by 0.30 eV). The scale of Hf is set in a metallic crystal, and carries over to other materials less well. On such scales r²SCAN's binding energies of gases were off from measurements by -0.1 to +0.1 eV for Sn, -1.2 to -0.3 eV for Ti, -1.1 to -0.3 eV for Cr, +0.3 to +0.4 eV for Fe and +0.2 to +0.9 eV for Co (at most 0.3%), and no other element was tested. A distance between such a line and another element's has that error too, and shifts between like compounds should be surer. On the molecules by which we chose the PAW files, r²SCAN's shifts differed on average from those of all-electron PySCF, whose whole core relaxes, by 0.04 eV for Hf (2%; 3 molecules; 0.25 eV in the final-state part alone), 0.04 eV for N (1%; 8 molecules; 0.02 eV in the final-state part alone), 0.05 eV for C (1%; 10 molecules; 0.03 eV in the final-state part alone) and 0.03 eV for O (2%; 8 molecules; 0.05 eV in the final-state part alone). In tests on a few insulators and semiconductors, a line moved by 0.03 eV on average and 0.16 at most with the holes twice as far apart, at the same coverage (21 holes, in PBEsol); by 0.03 eV on average and 0.10 at most with a thicker slab (9 holes, in PBEsol); by 0.01 eV on average and 0.08 at most with a finer k-mesh (15 holes, in PBEsol); by 0.03 eV on average and 0.13 at most with a cutoff of 600 eV and exact projectors (9 holes, in r²SCAN). Between our thin slabs of one compound, the distance of the substrate's own lines from each other varies by up to about 0.4 eV (0.7 in SrTiO₃). No shift of a surface species from a free molecule was checked against measurements, and such a one also has the error of the face's vacuum level. The lines are for this coverage, and include the field of the species in the other cells. In three PBEsol tests outside metals, a quarter of the coverage moved a line by 0.14 to 0.37 eV, or 14 to 27% of the species' change to the vacuum level. A line also depends on its structure: bonds 0.02 Å shorter moved one molecule's Hf 4f by 0.22 eV.", "substrate": {"about": "Its own lines are of a hole on one atom near the clean slab's middle, which is only 5 Å under its outermost atoms, moved by their initial-state shifts to the mean of that element's atoms there.", "binding_energy_eV": {"Hf 4f7/2": {"r²SCAN": 21.33, "HSE06": 21.31, "PBEsol": 20.97}, "O 1s": {"r²SCAN": 535.2, "HSE06": 535.2, "PBEsol": 535.35}}, "standard_deviation_of_those_atoms'_levels_in_r²SCAN_eV": {"Hf": 0.05, "O": 0.21}, "electronic_permittivity_in_the_slab's_middle_in_r²SCAN": 4.5, "change_of_the_vacuum_level_from_the_clean_face's_in_r²SCAN_eV": -0.61}, "lines": [{"line": "Hf 4f7/2", "atom": "Hf1", "which_is": "Hf in Hf(NMe2)4, bonded to 4 N, and to 2 O of the surface", "atoms_like_it_with_itself": 1, "bond_lengths_ang": {"N": [2.06, 2.19, 2.23, 2.33], "surface O": [2.14, 2.25]}, "height_over_the_clean_face's_outermost_heavy_atom_ang": 1.1, "binding_energy_eV": {"r²SCAN": 20.94, "HSE06": 20.95, "PBEsol": 20.59}, "shifts": [{"from": "the substrate's own line", "eV": {"r²SCAN": -0.38, "HSE06": -0.36, "PBEsol": -0.38}, "initial-state_part_in_r²SCAN_eV": -0.26, "final-state_part_in_r²SCAN_eV": -0.12}, {"from": "free Hf(NMe2)4's Hf bonded to 4 N", "eV": {"r²SCAN": 0.75, "HSE06": 0.76, "PBEsol": 0.67}, "initial-state_part_in_r²SCAN_eV": 1.78, "final-state_part_in_r²SCAN_eV": -1.03}], "in_r²SCAN": {"bader_charge_without_and_with_the_hole_e": [2.47, 2.47], "species'_gain_of_bader_electrons_with_the_hole": 0.29, "correction_for_the_hole's_images_already_included_eV": 2.81}}, {"line": "N 1s", "atom": "N2", "which_is": "N in Hf(NMe2)4, bonded to 2 C and Hf, and to Hf of the surface", "atoms_like_it_with_itself": 2, "bond_lengths_ang": {"C": [1.48, 1.48], "Hf": [2.33], "surface Hf": [2.38]}, "height_over_the_clean_face's_outermost_heavy_atom_ang": 0.9, "binding_energy_eV": {"r²SCAN": 402.76, "HSE06": 402.84, "PBEsol": 402.93}, "shifts": [{"from": "free Hf(NMe2)4's N bonded to 2 C and Hf", "eV": {"r²SCAN": -0.2, "HSE06": -0.16, "PBEsol": -0.2}, "initial-state_part_in_r²SCAN_eV": 0.97, "final-state_part_in_r²SCAN_eV": -1.17}], "in_r²SCAN": {"bader_charge_without_and_with_the_hole_e": [-1.27, -1.2], "species'_gain_of_bader_electrons_with_the_hole": 0.21, "range_of_the_like_atoms'_initial-state_shifts_from_this_one_eV": [0.0, 0.1], "correction_for_the_hole's_images_already_included_eV": 2.75}}, {"line": "C 1s", "atom": "C3", "which_is": "C in Hf(NMe2)4, bonded to 3 H and N", "atoms_like_it_with_itself": 8, "bond_lengths_ang": {"H": [1.08, 1.1, 1.1], "N": [1.47]}, "height_over_the_clean_face's_outermost_heavy_atom_ang": 2.4, "binding_energy_eV": {"r²SCAN": 290.22, "HSE06": 290.23, "PBEsol": 290.2}, "shifts": [{"from": "free Hf(NMe2)4's C bonded to 3 H and N (the mean of 8 such atoms, at 290.92 eV in r²SCAN, which lie from 290.85 to 290.98)", "eV": {"r²SCAN": -0.7, "HSE06": -0.71, "PBEsol": -0.7}, "initial-state_part_in_r²SCAN_eV": 0.34, "final-state_part_in_r²SCAN_eV": -1.04}], "in_r²SCAN": {"bader_charge_without_and_with_the_hole_e": [0.35, -0.77], "species'_gain_of_bader_electrons_with_the_hole": 0.15, "range_of_the_like_atoms'_initial-state_shifts_from_this_one_eV": [-0.24, 0.57], "correction_for_the_hole's_images_already_included_eV": 2.9}}, {"line": "N 1s", "atom": "N4", "which_is": "N in Hf(NMe2)4, bonded to 2 C and Hf", "atoms_like_it_with_itself": 2, "bond_lengths_ang": {"C": [1.44, 1.45], "Hf": [2.06]}, "height_over_the_clean_face's_outermost_heavy_atom_ang": 3.1, "binding_energy_eV": {"r²SCAN": 402.62, "HSE06": 402.64, "PBEsol": 402.8}, "shifts": [{"from": "free Hf(NMe2)4's N bonded to 2 C and Hf", "eV": {"r²SCAN": -0.34, "HSE06": -0.36, "PBEsol": -0.33}, "initial-state_part_in_r²SCAN_eV": 0.57, "final-state_part_in_r²SCAN_eV": -0.91}], "in_r²SCAN": {"bader_charge_without_and_with_the_hole_e": [-1.28, -1.2], "species'_gain_of_bader_electrons_with_the_hole": 0.2, "range_of_the_like_atoms'_initial-state_shifts_from_this_one_eV": [0.0, 0.26], "correction_for_the_hole's_images_already_included_eV": 2.98}}, {"line": "Hf 4f7/2", "atom": "Hf5", "which_is": "surface Hf bonded to 6 O, and to N of the species", "atoms_like_it_with_itself": 2, "bond_lengths_ang": {"O": [2.11, 2.11, 2.11, 2.13, 2.19, 2.27], "species N": [2.35]}, "height_over_the_clean_face's_outermost_heavy_atom_ang": -1.7, "binding_energy_eV": {"r²SCAN": 21.28, "HSE06": 21.28, "PBEsol": 20.92}, "shifts": [{"from": "the substrate's own line", "eV": {"r²SCAN": -0.04, "HSE06": -0.02, "PBEsol": -0.06}, "initial-state_part_in_r²SCAN_eV": -0.01, "final-state_part_in_r²SCAN_eV": -0.03}], "in_r²SCAN": {"bader_charge_without_and_with_the_hole_e": [2.65, 2.77], "range_of_the_like_atoms'_initial-state_shifts_from_this_one_eV": [0.0, 0.19], "correction_for_the_hole's_images_already_included_eV": 2.51}}, {"line": "O 1s", "atom": "O6", "which_is": "surface O bonded to 3 Hf, and to Hf of the species", "atoms_like_it_with_itself": 1, "bond_lengths_ang": {"Hf": [2.19, 2.23, 2.3], "species Hf": [2.25]}, "height_over_the_clean_face's_outermost_heavy_atom_ang": -1.1, "binding_energy_eV": {"r²SCAN": 535.17, "HSE06": 535.19, "PBEsol": 535.29}, "shifts": [{"from": "the substrate's own line", "eV": {"r²SCAN": -0.03, "HSE06": -0.01, "PBEsol": -0.06}, "initial-state_part_in_r²SCAN_eV": 0.01, "final-state_part_in_r²SCAN_eV": -0.04}], "in_r²SCAN": {"bader_charge_without_and_with_the_hole_e": [-1.36, -0.83], "correction_for_the_hole's_images_already_included_eV": 2.57}}, {"line": "O 1s", "atom": "O7", "which_is": "surface O bonded to H and Hf, and to Hf of the species", "atoms_like_it_with_itself": 1, "bond_lengths_ang": {"H": [0.96], "Hf": [2.13], "species Hf": [2.14]}, "height_over_the_clean_face's_outermost_heavy_atom_ang": 0.0, "binding_energy_eV": {"r²SCAN": 536.94, "HSE06": 536.94, "PBEsol": 536.94}, "shifts": [{"from": "the substrate's own line", "eV": {"r²SCAN": 1.74, "HSE06": 1.74, "PBEsol": 1.59}, "initial-state_part_in_r²SCAN_eV": 0.83, "final-state_part_in_r²SCAN_eV": 0.91}], "in_r²SCAN": {"bader_charge_without_and_with_the_hole_e": [-1.31, -0.87], "correction_for_the_hole's_images_already_included_eV": 2.65}}], "agreement_of_the_functionals": {"shifts_whose_sign_they_agree_on": 6, "shifts_whose_sign_they_disagree_on": 0, "other_shifts_within_0.1_eV_of_zero_in_one_or_more": 2, "their_mean_span": "0.05 eV, or 10% of the shifts' mean size"}, "clean_face's_top_atoms'_binding_energies_in_r²SCAN_eV": ["O bonded to H and Hf, 0.0 Å deep: 535.96", "Hf bonded to 7 O, 1.9 Å deep: 21.28", "Hf bonded to 7 O, 2.2 Å deep: 21.59", "O bonded to H and 2 Hf, 0.6 Å deep: 536.22", "O bonded to 3 Hf, 1.3 Å deep: 534.75", "O bonded to 3 Hf, 1.2 Å deep: 535.15", "Hf bonded to 6 O, 1.9 Å deep: 21.52", "O bonded to 4 Hf, 2.8 Å deep: 535.51", "O bonded to 3 Hf, 2.0 Å deep: 534.75", "O bonded to 3 Hf, 1.7 Å deep: 535.11", "O bonded to 3 Hf, 3.2 Å deep: 535.19"], "structure": {"about": "In Å, with z along the outward normal. The atoms with lines are numbered, and the rest of the species and the slab's nearest atoms follow.", "cell_ang": [[11.87, 0.0, 0.0], [-4.945, 11.033, 0.0], [0.0, 0.0, 26.0]], "atoms": ["Hf1 0.00 0.00 0.00", "N2 1.11 2.05 -0.15", "C3 -1.94 -2.05 1.29", "N4 0.29 0.00 2.04", "Hf5 1.02 -1.95 -2.79", "O6 0.51 0.08 -2.19", "O7 -1.35 1.26 -1.08", "C 1.09 -0.50 3.13", "C -0.78 0.82 2.57", "H 1.56 0.32 3.70", "H 0.47 -1.06 3.85", "H 1.88 -1.16 2.79", "H -1.46 0.26 3.23", "H -1.41 1.25 1.77", "H -0.40 1.68 3.14", "C 2.45 -1.23 -0.02", "N 1.18 -1.84 -0.45", "C 1.05 -3.11 0.28", "H 3.29 -1.90 -0.24", "H 2.64 -0.30 -0.56", "H 2.47 -1.03 1.05", "H 0.10 -3.58 0.06", "H 1.12 -2.96 1.37", "H 1.87 -3.78 0.00", "N -1.94 -0.98 0.29", "C -3.25 -0.34 0.39", "H -0.95 -2.47 1.44", "H -2.62 -2.87 1.00", "H -2.28 -1.68 2.27", "H -3.41 0.39 -0.39", "H -4.06 -1.08 0.30", "H -3.40 0.14 1.37", "C 0.29 3.17 0.35", "C 2.29 2.09 0.74", "H -0.63 3.31 -0.21", "H 0.05 3.03 1.41", "H 0.85 4.12 0.28", "H 2.97 1.25 0.58", "H 2.86 3.01 0.58", "H 1.97 2.06 1.79", "H -2.04 1.84 -0.75", "H -2.50 -1.93 -1.06", "O 1.06 -2.18 -4.89", "O 2.14 -3.73 -2.92", "O -0.26 -3.55 -2.25", "O 3.36 1.30 -1.74", "Hf -1.47 0.58 -3.09", "O 3.05 -1.36 -2.82", "H 3.87 2.02 -1.30", "O -1.02 -1.43 -3.63", "O 3.97 -3.89 -1.09", "Hf 1.51 2.13 -2.49", "O 0.44 4.00 -2.27", "H 3.11 -5.41 -1.32", "O -3.40 0.02 -2.80", "O 4.58 3.66 -1.04", "H 4.82 -3.97 -0.65", "O -2.63 2.41 -3.08", "O -3.04 -2.48 -1.71", "O -0.20 2.10 -3.84", "O 2.56 -6.15 -1.70", "H 5.42 3.63 -0.57", "O 2.46 1.08 -4.13", "O -5.81 0.22 -2.25"]}, "run_times": ["the ground state of a slab in VASP, in PBEsol and then r²SCAN and then HSE06, with its answer to a field (163 atoms): 5,096 s on 16 vCPUs (AMD EPYC).", "a core hole of a slab in VASP, in PBEsol and then r²SCAN and then HSE06, 7 runs (163 atoms): 2,223 to 4,029 s each on 16 vCPUs (AMD EPYC)."]}